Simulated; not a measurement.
{"formula": "Li2RhPtCd2In2", "space_group": "P-4m2", "property": "plasma frequency and Fermi velocity", "method": {"name": "r²SCAN", "program": "The DFT code and BoltzTraP2 26.3.1", "known_error": "In our tests on 28 metals, its plasma frequencies missed the measured ones by 13% in the median and were mostly too high, most of all in the magnets Fe and FeSn, at 1.7 and 2.6 times the measured."}, "notes": ["BoltzTraP2 interpolated the bands from 2370 irreducible k-points. The sums over the Fermi surface are at 300 K, without spin–orbit coupling. The plasma frequency is Drude's, unscreened. All electrons are taken to have one mean free path λ, which isn't calculated. Correlations that make electrons heavier are left out."], "values": {"plasma_frequency_eV": 6.77, "rms_fermi_velocity_1e5_m_per_s": 9.43, "resistivity_times_mean_free_path_1e-16_ohm_m2": 10.5, "lowest_plasma_frequency_eV": 6.55, "highest_plasma_frequency_eV": 6.88, "resistivity_times_mean_free_path_along_best_axis_1e-16_ohm_m2": 10.1, "resistivity_times_mean_free_path_along_worst_axis_1e-16_ohm_m2": 11.4}, "structure": {"cell": {"a": 4.555, "c": 6.548}, "sites": [["Li", "1a", 0, 0, 0], ["Li", "1c", 0.5, 0.5, 0.5], ["Rh", "1b", 0.5, 0.5, 0], ["Pt", "1d", 0, 0, 0.5], ["Cd", "2g", 0, 0.5, 0.2464], ["In", "2g", 0, 0.5, 0.7561]], "relaxed_in": "r²SCAN", "starting_structure": "a calculated one from the Open Quantum Materials Database"}, "ground_state": {"method": "r²SCAN", "program": "dft", "energy_above_hull_meV_per_atom": 2, "magnetic_order": "none"}, "notes_on_the_results": {"notes": ["The plasma frequency is 6.88 eV in the ab plane and 6.55 along c, with a root mean square of 6.77. On their own k-mesh, these sums have 0.34 states per eV and atom at the Fermi level.", "The resistivity times λ is 10.1 × 10⁻¹⁶ Ω m² in the ab plane and 11.4 along c, with a harmonic mean of 10.5."]}, "run_times": {"this_property": ["r²SCAN single point with band energies, 2 runs (8 atoms, 360 k-points): 27 s (bands at 60 k-points) and 42 s (bands at 144 k-points) on 4 vCPUs (Intel Xeon).", "r²SCAN single point with band energies, 8 runs (8 atoms, 360 k-points): from 10 s (bands at 320 k-points) to 51 s (bands at 1,185 k-points) on 16 vCPUs, summing to 3.5 min.", "BoltzTraP2, band interpolation and Boltzmann transport, 5 runs (8 atoms, 6 bands): from 9 s (144 irreducible k-points) to 50 s (2,370 irreducible k-points) on 4 vCPUs (AMD EPYC), summing to 1.7 min.", "Together these used 68 vCPU-minutes."]}}